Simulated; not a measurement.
{"formula": "Fe2VSe3", "space_group": "P2_1/m", "property": "orbital make-up of the electronic states", "method": {"name": "r²SCAN+rVV10, with Löwdin's projections of the states", "program": "our DFT code", "known_error": "In our tests on 61 crystals, our DFT code and VASP agreed within 0.05 eV on a centre and 1 point on a share nine times in ten, but another choice of orbitals often changes a share by 10 to 60% of itself, and typically moves a centre by 0.1 eV, or by 0.3 for an early metal's d and 0.7 for a metal's p."}, "notes": ["Our DFT code projects the states on free atoms' orbitals, made orthogonal by Löwdin's method, and our own script averages over energy, so counts and shares are approximate.", "A shell's centre is the mean energy of the middle 80% of its filled states, over all its element's atoms, and its marks are the means around their 10% and 90% points. Its count includes its share of the bonds, so a formally empty shell has one too.", "Energies are from the valence-band top, and states are counted down to −12 eV, or −17 for V 3d and Se 4p. A shell may have gaps between its marks, so its centre is a mean and needn't be a level. Weight in a distant band can pull a mark far out, and the centre too.", "The shares of the highest filled and the lowest empty state are means over any states that are degenerate with them. Those within 0.3 eV can differ, since a flatter band nearby can outweigh that state.", "The rest of the states lies in shells that aren't named, such as most elements' outer s, or in no orbital, as between the atoms. Most metals' empty p shells aren't projected on, so their neighbours' counts and shares take in part of that weight.", "These states are calculated without spin–orbit coupling, which would split Se 4p.", "The remaining notes are on the crystal's structure and ground state.", "r²SCAN's large moments can open a gap in a chalcogenide or pnictide of Fe, Co or Ni that is really a metal, as FeSe is, though a real gap may also be over twice as wide.", "r²SCAN+rVV10 can choose the wrong magnetic order, or give one to a crystal that really has none.", "r²SCAN puts the magnetic metals Cr, Fe and Co too low in energy beside many of their compounds, so this crystal's energy above the hull may be too high."], "caution": "The crystal's structure or ground state is in some doubt; see the notes after the results.", "structure": {"cell": {"a": 7.163, "b": 3.6, "c": 9.548, "beta": 100.42}, "sites": [["Fe", "2e", 0.0542, 0.25, 0.435], ["Fe", "2e", 0.616, 0.25, 0.0899], ["V", "2e", 0.2272, 0.25, 0.7106], ["Se", "2e", 0.5701, 0.25, 0.8323], ["Se", "2e", 0.7122, 0.25, 0.4768], ["Se", "2e", 0.9476, 0.25, 0.1756]], "relaxed_in": "r²SCAN+rVV10", "starting_structure": "a calculated one from the Alexandria database"}, "values": {"filled_shells": {"Fe 3d": {"electrons_per_atom": 6.6, "centre_eV": -3.23, "lower_mark_eV": -5.2, "upper_mark_eV": -1.0}, "V 3d": {"electrons_per_atom": 3.9, "centre_eV": -2.04, "lower_mark_eV": -5.0, "upper_mark_eV": -0.6}, "Se 4p": {"electrons_per_atom": 4.6, "centre_eV": -3.69, "lower_mark_eV": -5.7, "upper_mark_eV": -1.4}}, "shares_within_0.3_eV_of_the_valence_band_top_percent": {"Fe 3d": 65, "Se 4p": 18, "V 3d": 14, "the rest": 3}, "shares_within_0.3_eV_of_the_conduction_band_bottom_percent": {"Fe 3d": 65, "V 3d": 23, "Se 4p": 8, "the rest": 4}, "shares_of_the_highest_filled_state_percent": {"Se 4p": 67, "Fe 3d": 24, "V 3d": 8, "the rest": 1}, "shares_of_the_lowest_empty_state_percent": {"Fe 3d": 59, "V 3d": 29, "Se 4p": 7, "the rest": 4}}, "ground_state": {"method": "r²SCAN+rVV10", "program": "our DFT code", "energy_above_hull_meV_per_atom": 41, "magnetic_order": "antiferromagnetic"}, "notes_on_the_results": {"notes": ["The remaining notes are on the crystal's structure and ground state.", "Against the structure on which the magnetic orders were first compared, the lowest one's relaxation strains the crystal by up to 2.4% and shifts atoms by up to 0.13 Å."]}, "run_times": {"this_property": ["Our DFT code, r²SCAN+rVV10 single point with density of states (24 atoms, 96 k-points, 360-point k-mesh for the density of states, spin-polarised): 2.6 min on 16 vCPUs (AMD EPYC)."]}}